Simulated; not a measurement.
{"material": "amorphous SiO₂/largely crystalline HfO₂ with an oxide layer of 75% Be and 25% Ca", "family": "dipole layers between amorphous silica and largely crystalline hafnia", "design": {"dopant": "Be", "codopant": "Ca", "share": 25}, "added_cations_1e14_per_cm2": {"Be": 5.44, "Ca": 1.81}, "method": "Learned potentials made this structure. NEP89 quenched the two films, and PET-MAD relaxed them, and then, with every mass set to 25 u, melted the middle of the stack at 5000 K, held it at 3200 K for 4.5 ps, cooled it to 1400 K in 9 ps and then to 100 K, and relaxed it. r²SCAN at 500 eV (PAW, Γ point, dipole correction) then relaxed it for up to 12 steps, towards 0.12 eV/Å. Atoms tagged 0 stayed where the potentials put them, and those tagged 2 moved as one body. The undoped stacks' and crystalline oxides' values were calculated beforehand in the DFT code, with the same PAW files. A threshold shift is the vacuum step of a blank, which is the same stack with a layer of HfO₂, less this stack's.", "check_against_measurements": "This method missed its check: for six elements, differences between mean shifts were 0.32 V off, where 0.25 was allowed and predicting no change gives 0.44. That supports a large change's direction, and not its size. The other quantities are unchecked. No measured shift was compared for Be. No measured shift was compared for Ca.", "limits": "There is no silicon channel, gate metal or fixed charge, and the layer was put at the interface by hand. The potentials have no explicit long-range electrostatics. PET-MAD's energies favour large dipoles more than r²SCAN's do, so it probably exaggerates differences between layers. The slab's free faces can set its gap. The melt's height is fixed by an assumed volume for each oxide, which the added thickness mostly repeats.", "note": "This is one small glass. Its step scatters from glass to glass by 0.6 to 1.2 V, depending on the layer, so only the mean of many is a prediction. A state's shares are as the DFT code divides it among the atoms, and another division would give other shares.", "zero_of_the_shifts": "The blank only adds HfO₂ to HfO₂, which should shift nothing, yet its vacuum step lies 0.26 ± 0.05 V from that of the stack with no layer, for an unknown cause. So the zero of these shifts is unsure by about that much, and those from the blank were mostly more negative than the measured ones. This layer's mean shift is negative from the blank and positive from the stack with no layer, so the calculation doesn't show which way it moves a threshold.", "threshold_shift_of_all_cells_V": {"mean": -0.222, "standard_error": 0.069, "cells": 128, "mean_from_the_stack_with_no_layer": 0.042}, "r2SCAN": {"vacuum_step_hafnia_less_silica_eV": -0.387, "slab_gap_eV": 3.942, "highest_filled_state_shares": {"Si": 0.0, "O": 0.93, "Hf": 0.06, "Be": 0.0, "Ca": 0.01}, "lowest_empty_state_shares": {"Si": 0.0, "O": 0.43, "Hf": 0.55, "Be": 0.0, "Ca": 0.02}, "threshold_shift_V": -0.854, "largest_force_left_eV_per_angstrom": 0.083, "dopants": {"Be": {"effective_coordination_number": 3.42, "oxygen_bond_angstrom": 1.596, "share_of_its_oxygens_on_Si": 0.35, "share_of_its_oxygens_on_Hf": 0.71}, "Ca": {"effective_coordination_number": 4.95, "oxygen_bond_angstrom": 2.378, "share_of_its_oxygens_on_Si": 0.33, "share_of_its_oxygens_on_Hf": 0.83}}, "Si_O_Si_bridges": 43, "oxygens_on_one_Si": 10, "O_O_bonds": 0}, "structure_from_the_learned_potentials": {"cell_angstrom": [10.5, 10.5, 28.0], "elements": "Si Si O O O O Si Si O Si Si Si O O Si O O O O O Si Si Si O Si Si O O Si Si O Si O O O O O Si Si O O O O O O O O O O O Si O Si O O O Si O O O Si O O O O O O O O Si Si O O O O O Hf Hf Hf O O O Hf O O O O O Hf O Hf O Hf O O O O Hf O O Hf O Hf Hf Hf O O Hf Hf O Hf O O O O O Hf O O O O O Hf Hf Hf O Hf O Hf O O O O O O Hf O O O O O Hf O Hf O Be O O Be O Be Ca Be Be Ca O Be O O O", "tags": "1110111010001000001010101001111100010000111001100100101001011110011001011121111112121222212121211222122211121122221211122121211222111122222211211111111111111111", "positions_angstrom": [[1.388, 0.521, 12.504], [8.12, 1.031, 9.272], [2.094, 5.788, 9.701], [2.651, 1.291, 7.313], [1.637, 10.335, 13.945], [7.438, 0.566, 12.431], [4.738, 7.625, 12.058], [8.625, 1.405, 6.204], [8.571, 6.336, 12.114], [2.862, 2.906, 7.244], [1.826, 6.92, 8.597], [10.411, 3.842, 6.154], [4.985, 4.717, 13.448], [6.499, 3.457, 7.477], [7.624, 4.631, 7.521], [4.256, 3.054, 6.322], [7.015, 5.874, 6.697], [8.949, 10.359, 5.781], [6.39, 7.965, 12.516], [7.37, 8.236, 5.656], [8.846, 0.066, 11.922], [3.783, 0.12, 7.351], [2.616, 4.3, 10.012], [3.461, 9.398, 6.32], [7.886, 7.726, 11.709], [7.291, 8.768, 8.862], [8.755, 1.414, 7.847], [8.574, 4.726, 14.126], [9.123, 4.855, 12.603], [7.617, 3.851, 10.304], [1.532, 0.718, 16.651], [1.475, 3.659, 12.403], [2.096, 7.242, 5.45], [6.136, 8.044, 7.972], [7.091, 1.838, 5.718], [1.76, 2.088, 12.7], [9.135, 4.276, 7.067], [0.604, 6.722, 5.938], [6.324, 7.329, 6.508], [3.176, 3.6, 8.702], [3.903, 10.074, 16.032], [10.207, 0.609, 12.679], [7.394, 2.356, 9.786], [7.843, 4.937, 9.085], [9.776, 2.42, 5.572], [7.481, 7.859, 10.168], [1.784, 8.319, 9.493], [1.421, 3.504, 6.737], [3.222, 7.095, 7.773], [8.824, 3.863, 11.364], [3.409, 7.758, 6.295], [8.639, 8.682, 7.903], [5.054, 4.774, 11.8], [4.869, 7.239, 5.786], [4.068, 8.728, 11.084], [10.0, 7.893, 5.673], [8.78, 8.806, 6.254], [2.048, 10.368, 11.142], [7.026, 10.352, 9.11], [6.373, 4.115, 11.268], [3.143, 0.937, 16.46], [5.026, 6.286, 11.221], [1.389, 3.612, 10.769], [5.224, 0.85, 7.126], [3.758, 9.966, 8.812], [0.352, 3.047, 14.982], [3.791, 4.089, 11.101], [0.204, 5.249, 5.317], [0.657, 6.54, 7.555], [2.899, 9.366, 10.106], [5.748, 2.313, 6.605], [9.172, 0.482, 10.371], [8.879, 8.927, 12.089], [3.826, 1.341, 17.937], [7.914, 2.6, 22.677], [9.252, 9.843, 18.231], [8.88, 3.415, 15.934], [6.822, 4.433, 17.932], [5.322, 7.674, 18.426], [3.304, 5.654, 15.363], [6.268, 2.646, 19.01], [2.664, 6.105, 22.671], [1.366, 4.825, 15.277], [10.356, 2.603, 22.62], [3.473, 2.274, 15.566], [7.916, 6.099, 22.672], [2.658, 9.604, 22.675], [10.31, 7.856, 20.663], [9.061, 7.852, 22.25], [0.743, 6.148, 19.065], [6.474, 9.6, 21.15], [2.085, 4.532, 17.268], [9.062, 0.849, 22.252], [6.461, 6.14, 18.967], [7.587, 4.346, 20.86], [8.74, 3.833, 18.201], [0.438, 6.516, 14.679], [3.808, 0.851, 22.25], [5.06, 0.85, 20.665], [7.589, 0.848, 20.864], [0.2, 0.787, 18.447], [5.061, 7.849, 20.663], [3.808, 7.853, 22.247], [3.81, 4.352, 22.252], [10.488, 0.971, 15.081], [6.161, 9.563, 19.055], [6.001, 8.441, 16.689], [1.225, 6.105, 21.144], [8.08, 9.245, 16.659], [4.835, 4.377, 17.066], [6.474, 6.099, 21.149], [7.588, 7.851, 20.862], [5.06, 4.35, 20.667], [10.312, 0.851, 20.664], [1.213, 9.658, 19.063], [10.357, 6.104, 22.617], [9.048, 6.479, 15.445], [6.786, 2.965, 16.285], [1.138, 2.615, 19.039], [2.338, 7.855, 20.856], [2.339, 0.854, 20.859], [3.793, 6.707, 17.894], [6.473, 2.597, 21.15], [5.031, 3.422, 15.174], [1.222, 9.604, 21.145], [10.186, 4.978, 16.528], [5.688, 0.869, 18.418], [10.352, 9.604, 22.62], [1.225, 2.603, 21.147], [2.663, 2.604, 22.676], [7.621, 5.289, 16.336], [9.792, 1.828, 16.994], [6.64, 0.414, 16.642], [9.537, 9.827, 15.504], [5.099, 9.6, 22.618], [9.061, 4.348, 22.248], [5.105, 2.6, 22.624], [5.107, 6.104, 22.623], [7.91, 9.6, 22.683], [2.339, 4.353, 20.86], [2.463, 4.518, 13.387], [0.212, 4.364, 18.427], [10.311, 4.349, 20.662], [0.148, 8.022, 18.36], [0.184, 4.565, 12.771], [5.418, 9.696, 15.813], [5.993, 9.78, 14.333], [1.269, 7.96, 16.893], [7.04, 1.585, 15.492], [7.857, 7.927, 14.8], [6.393, 0.582, 13.537], [3.51, 3.532, 18.778], [6.744, 8.529, 13.995], [3.64, 5.687, 13.848], [2.262, 8.339, 15.048], [5.92, 1.846, 14.31], [3.511, 5.513, 16.932], [8.96, 7.493, 17.234], [8.514, 1.718, 14.851], [3.842, 7.247, 13.337]]}, "structure_after_r2SCAN": {"cell_angstrom": [10.5, 10.5, 28.0], "elements": "Si Si O O O O Si Si O Si Si Si O O Si O O O O O Si Si Si O Si Si O O Si Si O Si O O O O O Si Si O O O O O O O O O O O Si O Si O O O Si O O O Si O O O O O O O O Si Si O O O O O Hf Hf Hf O O O Hf O O O O O Hf O Hf O Hf O O O O Hf O O Hf O Hf Hf Hf O O Hf Hf O Hf O O O O O Hf O O O O O Hf Hf Hf O Hf O Hf O O O O O O Hf O O O O O Hf O Hf O Be O O Be O Be Ca Be Be Ca O Be O O O", "tags": "1110111010001000001010101001111100010000111001100100101001011110011001011121111112121222212121211222122211121122221211122121211222111122222211211111111111111111", "positions_angstrom": [[1.421, 0.592, 12.482], [8.123, 1.034, 9.273], [2.063, 5.781, 9.686], [2.651, 1.291, 7.313], [1.673, 10.403, 13.91], [7.481, 0.702, 12.377], [4.792, 7.708, 12.018], [8.625, 1.405, 6.204], [8.619, 6.431, 12.058], [2.862, 2.906, 7.244], [1.826, 6.92, 8.597], [10.411, 3.842, 6.154], [5.047, 4.87, 13.381], [6.499, 3.457, 7.477], [7.624, 4.631, 7.521], [4.256, 3.054, 6.322], [7.015, 5.874, 6.697], [8.949, 10.359, 5.781], [6.418, 8.073, 12.512], [7.37, 8.236, 5.656], [8.881, 0.157, 11.901], [3.783, 0.12, 7.351], [2.622, 4.312, 10.009], [3.461, 9.398, 6.32], [7.912, 7.82, 11.715], [7.291, 8.768, 8.862], [8.755, 1.414, 7.847], [8.686, 4.911, 14.104], [9.185, 4.973, 12.568], [7.644, 3.863, 10.315], [1.608, 0.965, 16.594], [1.505, 3.732, 12.42], [2.096, 7.242, 5.45], [6.136, 8.044, 7.972], [7.091, 1.838, 5.718], [1.788, 2.158, 12.742], [9.135, 4.276, 7.067], [0.604, 6.722, 5.938], [6.324, 7.329, 6.508], [3.176, 3.6, 8.702], [3.973, 10.292, 15.968], [10.246, 0.711, 12.628], [7.425, 2.369, 9.792], [7.843, 4.937, 9.085], [9.776, 2.42, 5.572], [7.498, 7.894, 10.174], [1.79, 8.324, 9.495], [1.421, 3.504, 6.737], [3.222, 7.095, 7.773], [8.825, 3.915, 11.397], [3.409, 7.758, 6.295], [8.639, 8.682, 7.903], [5.098, 4.883, 11.742], [4.869, 7.239, 5.786], [4.088, 8.801, 11.065], [10.0, 7.893, 5.673], [8.78, 8.806, 6.254], [2.056, 10.432, 11.108], [7.026, 10.352, 9.11], [6.369, 4.141, 11.218], [3.221, 1.149, 16.413], [5.11, 6.391, 11.152], [1.441, 3.577, 10.781], [5.224, 0.85, 7.126], [3.758, 9.966, 8.812], [0.429, 3.254, 14.888], [3.823, 4.204, 11.069], [0.204, 5.249, 5.317], [0.657, 6.54, 7.555], [2.894, 9.394, 10.102], [5.748, 2.313, 6.605], [9.21, 0.495, 10.331], [8.9, 9.024, 12.086], [3.922, 1.558, 17.878], [7.999, 2.903, 22.614], [9.332, 10.108, 18.177], [8.947, 3.632, 15.887], [6.916, 4.713, 17.892], [5.373, 7.951, 18.379], [3.432, 5.764, 15.305], [6.359, 2.923, 18.95], [2.749, 6.408, 22.607], [1.464, 4.989, 15.251], [10.441, 2.906, 22.556], [3.545, 2.488, 15.518], [8.001, 6.402, 22.609], [2.743, 9.907, 22.611], [10.395, 8.159, 20.6], [9.146, 8.155, 22.186], [0.832, 6.438, 18.995], [6.559, 9.903, 21.086], [2.177, 4.773, 17.245], [9.147, 1.152, 22.188], [6.549, 6.442, 18.897], [7.672, 4.65, 20.797], [8.823, 4.084, 18.159], [0.572, 6.684, 14.628], [3.893, 1.154, 22.186], [5.145, 1.153, 20.602], [7.674, 1.151, 20.8], [0.28, 1.062, 18.4], [5.146, 8.152, 20.6], [3.893, 8.156, 22.183], [3.895, 4.655, 22.188], [10.555, 1.177, 15.033], [6.264, 9.849, 18.987], [6.079, 8.69, 16.647], [1.31, 6.408, 21.08], [8.146, 9.479, 16.634], [4.916, 4.586, 17.051], [6.559, 6.402, 21.085], [7.673, 8.154, 20.798], [5.145, 4.653, 20.603], [10.396, 1.154, 20.601], [1.311, 9.955, 19.0], [10.442, 6.407, 22.554], [9.168, 6.71, 15.421], [6.86, 3.206, 16.229], [1.216, 2.893, 18.98], [2.423, 8.158, 20.792], [2.424, 1.157, 20.795], [3.893, 6.953, 17.779], [6.558, 2.9, 21.086], [5.103, 3.634, 15.146], [1.307, 9.908, 21.081], [10.28, 5.179, 16.469], [5.798, 1.146, 18.35], [10.437, 9.908, 22.556], [1.31, 2.906, 21.083], [2.748, 2.907, 22.612], [7.714, 5.539, 16.292], [9.877, 2.065, 16.925], [6.712, 0.668, 16.562], [9.551, 10.068, 15.434], [5.184, 9.903, 22.554], [9.146, 4.651, 22.184], [5.19, 2.903, 22.56], [5.192, 6.407, 22.56], [7.994, 9.903, 22.619], [2.424, 4.656, 20.797], [2.523, 4.608, 13.355], [0.291, 4.646, 18.384], [10.396, 4.652, 20.598], [0.24, 8.31, 18.301], [0.258, 4.741, 12.647], [5.494, 9.937, 15.766], [6.056, 9.968, 14.283], [1.315, 8.28, 16.809], [7.112, 1.829, 15.419], [7.926, 8.103, 14.747], [6.442, 0.773, 13.494], [3.598, 3.756, 18.74], [6.796, 8.703, 13.975], [3.701, 5.79, 13.784], [2.385, 8.472, 14.989], [5.986, 2.058, 14.248], [3.623, 5.71, 16.883], [9.062, 7.739, 17.184], [8.581, 1.952, 14.787], [3.881, 7.325, 13.277]]}, "run_times": ["melt and quench of 2 cells with the learned potential PET-MAD, 64 runs (160 atoms): 3,147 to 11,234 s each on 4 vCPUs (AMD EPYC, Intel Xeon).", "r²SCAN relaxation, 128 runs (160 atoms): 100 to 1,109 s each on 16 vCPUs (AMD EPYC, Intel Xeon).", "HSE06 single point, 4 runs (160 atoms): 388 to 697 s each on 16 vCPUs (AMD EPYC, Intel Xeon)."]}